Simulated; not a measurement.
{"formula": "Ca2CrTaO6", "space_group": "P2_1/m", "property": "orbital make-up of the electronic states", "method": {"name": "r²SCAN+U (U = 1 eV on Cr), with Löwdin's projections of the states", "program": "our DFT code", "known_error": "In our tests on eleven compounds of Cr to Ni, VASP's U, which acts on other orbitals than our DFT code's, gave the d states 1 to 9 points more of the valence edge, in one made the lowest empty state another band's, and moved the d states' centre up by up to 0.4 eV and the anion's p down by up to 0.6 in the five where those were compared, while another choice of orbitals often changes a share by 10 to 60% of itself."}, "notes": ["Our DFT code projects the states on free atoms' orbitals, made orthogonal by Löwdin's method, and our own script averages over energy, so counts and shares are approximate.", "A shell's centre is the mean energy of the middle 80% of its filled states, over all its element's atoms, and its marks are the means around their 10% and 90% points. Its count includes its share of the bonds, so a formally empty shell has one too.", "What a shell has below the lowest energy that is counted, as in the 2s bands of N, O and F, is left out, so its count can be short.", "Energies are from the valence-band top, and states are counted down to −12 eV. A shell may have gaps between its marks, so its centre is a mean and needn't be a level. Weight in a distant band can pull a mark far out, and the centre too.", "The U lowers the filled states of the shell that it acts on and raises the empty ones, so these figures depend on its size.", "The shares of the highest filled and the lowest empty state are means over any states that are degenerate with them. Those within 0.3 eV can differ, since a flatter band nearby can outweigh that state.", "The rest of the states lies in shells that aren't named, such as most elements' outer s, or in no orbital, as between the atoms. Most metals' empty p shells aren't projected on, so their neighbours' counts and shares take in part of that weight.", "The empty d shell of Ca is projected on for the shares, and not for the counts.", "The d shell of Ca is wide enough to take in part of the neighbours' states, so its weight in the filled states can be too high.", "These states are calculated without spin–orbit coupling, which would split Ta 5d.", "The remaining notes are on the crystal's structure and ground state.", "In our tests on oxides, the gap in r²SCAN with a U missed measured ones by 0.5 eV on average, and was about as often too wide as too narrow.", "r²SCAN+U can choose the wrong magnetic order, or give one to a crystal that really has none."], "caution": "The crystal's structure or ground state is in some doubt; see the notes after the results.", "values": {"filled_shells": {"Cr 3d": {"electrons_per_atom": 4.1, "centre_eV": -2.08, "lower_mark_eV": -4.8, "upper_mark_eV": -0.1}, "Ta 5d": {"electrons_per_atom": 2.4, "centre_eV": -4.97, "lower_mark_eV": -6.1, "upper_mark_eV": -2.8}, "O 2p": {"electrons_per_atom": 5.1, "centre_eV": -3.24, "lower_mark_eV": -5.5, "upper_mark_eV": -1.3}}, "shares_within_0.3_eV_of_the_valence_band_top_percent": {"Cr 3d": 54, "O 2p": 39, "Ca 3d": 2, "Ta 5d": 1, "the rest": 3}, "shares_within_0.3_eV_of_the_conduction_band_bottom_percent": {"Ta 5d": 44, "Cr 3d": 36, "O 2p": 12, "Ca 3d": 3, "the rest": 6}, "shares_of_the_highest_filled_state_percent": {"Cr 3d": 52, "O 2p": 43, "Ca 3d": 2, "the rest": 3}, "shares_of_the_lowest_empty_state_percent": {"Ta 5d": 45, "Cr 3d": 39, "O 2p": 8, "Ca 3d": 2, "the rest": 6}}, "structure": {"cell": {"a": 5.394, "b": 7.74, "c": 5.526, "beta": 90.14}, "sites": [["Ca", "2e", 0.011, 0.25, 0.4385], ["Ca", "2e", 0.4936, 0.25, 0.963], ["Cr", "2a", 0, 0, 0], ["Ta", "2d", 0.5, 0, 0.5], ["O", "2e", 0.5864, 0.25, 0.5243], ["O", "2e", 0.914, 0.25, 0.0264], ["O", "4f", 0.2082, 0.0428, 0.7036], ["O", "4f", 0.2976, 0.0443, 0.2102]], "relaxed_in": "r²SCAN+U (U = 1 eV on Cr)", "starting_structure": "a calculated one from the Materials Project"}, "ground_state": {"method": "r²SCAN+U", "program": "our DFT code", "energy_above_hull_meV_per_atom": 27, "magnetic_order": "antiferromagnetic"}, "notes_on_the_results": {"notes": ["The remaining notes are on the crystal's structure and ground state.", "The crystal lies 27 meV per atom above another structure of this formula, one from the Materials Project in space group P2_1/c."]}, "run_times": {"this_property": ["Our DFT code, r²SCAN+U single point with density of states, 2 runs (40 atoms, 4×4×4 k-mesh, 392-point k-mesh for the density of states, spin-polarised): 5.9 to 7.6 min each on 16 vCPUs (AMD EPYC).", "Of these, the runs added for the analysis of the shells (methods run: r²SCAN+U) used 95 vCPU-minutes.", "Of these, the runs added for the analysis of the band edges (methods run: r²SCAN+U) used 2.0 vCPU-hours.", "A calculation may also rest on runs that weren't added for it."]}}